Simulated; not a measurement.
{"formula": "CuGePS", "space_group": "R3m", "property": "point defect", "of": {"defect": "Cu on Ge's site"}, "method": {"name": "HSE06 supercell at one k-point, with the atoms held where r²SCAN left them after a search in PBEsol, and corrected for its size", "program": "VASP 6.6.1, with our DFT code for the band gap and the permittivities, and pydefect 0.10.1 for the correction", "known_error": "This sort of defect wasn't checked systematically, but donors' levels deeper than 0.1 eV were 0.3 eV from measured ones on average, and anion vacancies' 0.5 eV; those tests had no host whose gap r²SCAN closes."}, "notes": ["The remaining notes are on the crystal's structure and ground state.", "r²SCAN puts Cu's and Ag's filled d levels too high, so such a compound's gap is typically 0.6 to 1.1 eV too narrow, and can close."], "caution": "Some of these results are doubtful; see the notes after them.", "values": {"host_band_gap_eV": 0.64, "further_charges_may_be_stable": true}, "structure": {"cell": {"a": 3.747, "c": 18.463}, "sites": [["Cu", "3a", 0, 0, 0], ["Ge", "3a", 0, 0, 0.4928], ["P", "3a", 0, 0, 0.8798], ["S", "3a", 0, 0, 0.3731]], "relaxed_in": "r²SCAN", "starting_structure": "a calculated one, made by putting other elements into a structure from the Materials Project or the Crystallography Open Database and relaxing it with the learned potential PET-OMat"}, "ground_state": {"method": "r²SCAN", "program": "our DFT code", "energy_above_hull_meV_per_atom": 0, "magnetic_order": "none"}, "notes_on_the_results": {"notes": ["Charges from −1 to −3 were calculated, in a supercell of 48 atoms whose images lie 9.9 Å apart. There, at one mean-value k-point, away from Γ, VASP relaxed seven defect structures with PBEsol, and then, with r²SCAN, the best at each charge that the defect held. A relaxation stops, often at its first step in the second functional, once it is predicted to gain under 4 meV more in the first or 8 meV in the second, and that gain is counted. One that runs out of steps may have up to 50 meV left. The size correction (after Kumagai and Oba) uses a static permittivity of 11.7 to 13.2 by axis, from our DFT code's perturbation theory with r²SCAN. That functional gives this crystal next to no gap, so the permittivity is a rough one, from a coarse k-mesh that avoids the points of high symmetry.", "VASP then ran HSE06 on three of the defect's structures and on the perfect cell, with the atoms held. Those are the states that were stable in r²SCAN or might become so, and the hybrid hasn't tested any other charge. The valence-band top is the perfect cell's highest level, moved by r²SCAN's step from its k-point to the true top, and the gap of 0.6 eV is HSE06's by our DFT code.", "A carrier is widely spread in the hybrid. In so small a cell its exchange with itself and the size correction then make its level too deep, so that isn't settled. In our tests such acceptors came out 0.15 to 0.35 eV deeper than measured.", "As the Fermi level rises through the gap, the defect's charge goes from 0 to −1, then −2. (0/−1) is shallow: no supercell had that charge, and a hydrogen-like model with a calculated band mass of 0.52 free-electron masses binds it by roughly 0.048 eV. (−1/−2) isn't settled, and came out 0.42 eV above the valence-band top and 0.23 eV below the conduction-band bottom. No positive state was found to be stable in the gap.", "Counting from the valence-band top, the study from r²SCAN's energies, in the same gap, has (0/−1) shallow, about 0.048 eV from the valence-band top by a hydrogen-like model; (−1/−2) at 0.23 eV; (−2/−3) at 0.59 eV.", "At a charge of −2, with one unpaired electron and 39% of the atoms' spin on one S and two Cu, it has 3 P at 2.26 Å and 1 S at 2.26 Å, where Ge had 1 S at 2.21 Å and 3 P at 2.38 Å. At a charge of −1, it has 3 P at 2.25 Å and 1 S at 2.26 Å, where Ge had 1 S at 2.21 Å and 3 P at 2.38 Å.", "At a charge of −1 a carrier has a wide orbital, which in so small a cell gains up to 0.15 eV too much by exchange with itself, so it may be bound that much less.", "Where Cu has a partly filled d or f shell, its levels are less sure, since its structures and spins are r²SCAN's, and a hybrid too can misplace such a shell. No run was made at a charge of 0, so a deeper state there isn't ruled out. No run was made at a positive charge, since the search stops where PBEsol shows no level of the defect's own for more holes, so such a state isn't ruled out. That near the conduction-band bottom, and at so high a charge, (−1/−2) may not lie in the gap at all, given the error of the correction for the cell's size.", "With so narrow a gap in r²SCAN the bands are far from parabolic, so the band mass is rough, and so is a shallow level's depth. Only the nearest neighbours are listed, so longer bonds may be left out."]}, "run_times": {"this_property": ["Our DFT code, r²SCAN single point, 2 runs (4 atoms): 5 s (108 k-points) and 19 s (2,916 k-points) on 4 vCPUs (AMD EPYC).", "Our DFT code, HSE06 single point with band energies, 2 runs (4 atoms, 196 k-points): 21 s (bands at 1 k-point) and 25 s (bands at 3 k-points) on 16 vCPUs (AMD EPYC).", "Our DFT code, HSE06 single point (4 atoms, 196 k-points): 13 s on 16 vCPUs (AMD EPYC).", "Our DFT code, r²SCAN single point with band energies (4 atoms, 256 k-points, bands at 4 k-points): 6 s on 4 vCPUs (AMD EPYC).", "Our DFT code, r²SCAN DFPT permittivity and Born charges with their ground state (4 atoms, 108 k-points): 81 s on 4 vCPUs (AMD EPYC).", "Our DFT code, r²SCAN DFPT Γ-point phonons with their ground state (4 atoms, 108 k-points): 3.5 min on 4 vCPUs (AMD EPYC).", "pydefect, finite-size charge corrections, 13 runs: 2 to 3 s each on 4 vCPUs, summing to 28 s.", "Its runs, timed or not, include those on the perfect crystal, and the semilocal search for the defect's structures."]}}